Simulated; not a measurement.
{"material": "amorphous Sm₀.₉Ti₀.₁O₁.₃₃N₀.₁₅ on 4H-SiC", "family": "amorphous insulators on GaN and silicon carbide", "design": {"channel": "4H-SiC", "host": "Sm", "guest": "Ti", "share": 0.1, "nitrogen": 0.1}, "what": "one periodic stack of amorphous Sm₀.₉Ti₀.₁O₁.₃₃N₀.₁₅ and 4H-SiC(0001), with two interfaces", "formula": "Sm33Ti4C120H24N7O59Si120", "method": "Quenched from the melt with the learned potential PET-MAD, and partly relaxed in r²SCAN (our DFT code) with the channel's inner planes held. The barriers use this stack's line-up, HSE06 edges for the channel, and dielectric-dependent PBE0 edges for the vibrating glass. The channel is two mirrored halves, whose backs are capped with hydrogen and face each other across a gap.", "check_against_measurements": {"summary": "Barriers for holes were compared with 18 photoemission values from three groups, mostly of simple oxides on GaN. A change of insulator within one group's values was 0.63 eV off, against 1.03 eV for predicting no change, but among the metal oxides alone it was hardly better than predicting no change. Barriers for electrons failed the same check (1.6 eV off, no better than no change), and oxynitrides, the interface's own dipole and the other properties are unchecked.", "properties": {"barrier for holes": {"bar": "missed, with an error in a change of 0.63 eV, where 0.5 was allowed and predicting no change gives 1.03", "least_change_taken_as_resolved": "0.65 eV"}}, "failed": {"barrier for electrons": "an error in a change of 1.63 eV, against a bar of 0.50 and 1.60 for predicting no change"}}, "known_limit": "Against 12 measured cases on GaN and SiC, ten of this method's conduction edges were within about 0.8 eV, as often high as low. MgO's was about 3 eV too low, and that of an oxide of Al and Ti 1.5 eV too high. So a change in the barrier for electrons between insulators was no better than predicting none. Where our DFT code holds a lanthanide's 4f shell in the core, it uses pslibrary's PAW files with an added f projector. That projector was set by agreement with VASP, so a repeat in VASP isn't wholly independent.", "caveats": ["The learned potential treated Sm as Y. DFT has Sm with its 4f shell in the core, so the edges leave out any 4f levels.", "By our own rule, a cell is partly crystallised if its cations' strongest Bragg peak is over half a perfect crystal's. Glassy ones have 0.15 to 0.4 of it, and some lie between.", "The hybrid's gaps of these glasses can miss those of real films by about 2 eV either way. Silica's is 9.9 eV against a measured 8.9 (Afanas'ev and Stesmans, 2000), and MgO's barriers on GaN are 2.3 eV for holes and 0.1 for electrons, against a measured 1.2 and 2.8 (Supardan and colleagues, 2019)."], "caution": "Some of these results are doubtful; see the notes after them.", "quench_ps": 13.8, "partly_crystallised": false, "strongest_bragg_peak_of_the_cations": 0.407, "barriers_ev": {"electrons": -0.895, "holes": 1.743}, "r2scan_gap_at_one_k_point_ev": 1.467, "largest_force_left_ev_angstrom": 0.187, "structure_from_learned_potential": {"lattice_angstrom": [[9.228, 5.328, 0.0], [-9.228, 5.328, 0.0], [0.0, 0.0, 44.905]], "sites_fractional": [["Si", 0.0055, 0.5038, 0.6108], ["Si", 0.1653, 0.8347, 0.6102], ["Si", 0.003, 0.0029, 0.6092], ["Si", 0.1698, 0.3338, 0.6105], ["Si", 0.3405, 0.6694, 0.6125], ["Si", 0.3363, 0.1636, 0.6095], ["Si", 0.5001, 0.4967, 0.6099], ["Si", 0.67, 0.8448, 0.6118], ["Si", 0.5014, 0.0013, 0.6089], ["Si", 0.6684, 0.3364, 0.6107], ["Si", 0.8324, 0.6731, 0.6113], ["Si", 0.8334, 0.1732, 0.6102], ["C", 0.1707, 0.6693, 0.5973], ["C", 0.3325, 0.9975, 0.5954], ["C", 0.1703, 0.1685, 0.5961], ["C", 0.3347, 0.5005, 0.5967], ["C", 0.5015, 0.8353, 0.596], ["C", 0.502, 0.3325, 0.5958], ["C", 0.6658, 0.6701, 0.5974], ["C", 0.8378, 0.0074, 0.5963], ["C", 0.6676, 0.1705, 0.5958], ["C", 0.8365, 0.5049, 0.5977], ["C", 0.9995, 0.8344, 0.5962], ["C", 0.0034, 0.3367, 0.5969], ["Si", 0.1677, 0.6672, 0.5548], ["Si", 0.3328, 0.9991, 0.5539], ["Si", 0.1673, 0.1673, 0.5542], ["Si", 0.3335, 0.5003, 0.5546], ["Si", 0.5, 0.8331, 0.5544], ["Si", 0.5004, 0.3331, 0.5541], ["Si", 0.6664, 0.6675, 0.5549], ["Si", 0.8337, 0.0012, 0.5544], ["Si", 0.6668, 0.1673, 0.5541], ["Si", 0.8339, 0.5011, 0.5548], ["Si", 0.9995, 0.8331, 0.5542], ["Si", 0.0007, 0.3339, 0.5544], ["C", 0.1667, 0.5, 0.5403], ["C", 0.3333, 0.8333, 0.5403], ["C", 0.1667, 1.0, 0.5403], ["C", 0.3333, 0.3333, 0.5403], ["C", 0.5, 0.6667, 0.5403], ["C", 0.5, 0.1667, 0.5403], ["C", 0.6667, 0.5, 0.5403], ["C", 0.8333, 0.8333, 0.5403], ["C", 0.6667, 1.0, 0.5403], ["C", 0.8333, 0.3333, 0.5403], ["C", 0.0, 0.6667, 0.5403], ["C", 0.0, 0.1667, 0.5403], ["Si", 0.1667, 0.5, 0.4981], ["Si", 0.3333, 0.8333, 0.4981], ["Si", 0.1667, 1.0, 0.4981], ["Si", 0.3333, 0.3333, 0.4981], ["Si", 0.5, 0.6667, 0.4981], ["Si", 0.5, 0.1667, 0.4981], ["Si", 0.6667, 0.5, 0.4981], ["Si", 0.8333, 0.8333, 0.4981], ["Si", 0.6667, 1.0, 0.4981], ["Si", 0.8333, 0.3333, 0.4981], ["Si", 0.0, 0.6667, 0.4981], ["Si", 0.0, 0.1667, 0.4981], ["C", 0.1667, 0.6667, 0.4841], ["C", 0.3333, 0.0, 0.4841], ["C", 0.1667, 0.1667, 0.4841], ["C", 0.3333, 0.5, 0.4841], ["C", 0.5, 0.8333, 0.4841], ["C", 0.5, 0.3333, 0.4841], ["C", 0.6667, 0.6667, 0.4841], ["C", 0.8333, 0.0, 0.4841], ["C", 0.6667, 0.1667, 0.4841], ["C", 0.8333, 0.5, 0.4841], ["C", 0.0, 0.8333, 0.4841], ["C", 0.0, 0.3333, 0.4841], ["Si", 0.1667, 0.6667, 0.442], ["Si", 0.3333, 0.0, 0.442], ["Si", 0.1667, 0.1667, 0.442], ["Si", 0.3333, 0.5, 0.442], ["Si", 0.5, 0.8333, 0.442], ["Si", 0.5, 0.3333, 0.442], ["Si", 0.6667, 0.6667, 0.442], ["Si", 0.8333, 0.0, 0.442], ["Si", 0.6667, 0.1667, 0.442], ["Si", 0.8333, 0.5, 0.442], ["Si", 0.0, 0.8333, 0.442], ["Si", 0.0, 0.3333, 0.442], ["C", 1.0, 0.5, 0.4282], ["C", 0.1667, 0.8333, 0.4282], ["C", 0.0, 0.0, 0.4282], ["C", 0.1667, 0.3333, 0.4282], ["C", 0.3333, 0.6667, 0.4282], ["C", 0.3333, 0.1667, 0.4282], ["C", 0.5, 0.5, 0.4282], ["C", 0.6667, 0.8333, 0.4282], ["C", 0.5, 1.0, 0.4282], ["C", 0.6667, 0.3333, 0.4282], ["C", 0.8333, 0.6667, 0.4282], ["C", 0.8333, 0.1667, 0.4282], ["Si", 1.0, 0.5, 0.386], ["Si", 0.1667, 0.8333, 0.386], ["Si", 0.0, 0.0, 0.386], ["Si", 0.1667, 0.3333, 0.386], ["Si", 0.3333, 0.6667, 0.386], ["Si", 0.3333, 0.1667, 0.386], ["Si", 0.5, 0.5, 0.386], ["Si", 0.6667, 0.8333, 0.386], ["Si", 0.5, 1.0, 0.386], ["Si", 0.6667, 0.3333, 0.386], ["Si", 0.8333, 0.6667, 0.386], ["Si", 0.8333, 0.1667, 0.386], ["C", 0.1667, 0.6667, 0.3719], ["C", 0.3333, 0.0, 0.3719], ["C", 0.1667, 0.1667, 0.3719], ["C", 0.3333, 0.5, 0.3719], ["C", 0.5, 0.8333, 0.3719], ["C", 0.5, 0.3333, 0.3719], ["C", 0.6667, 0.6667, 0.3719], ["C", 0.8333, 0.0, 0.3719], ["C", 0.6667, 0.1667, 0.3719], ["C", 0.8333, 0.5, 0.3719], ["C", 0.0, 0.8333, 0.3719], ["C", 0.0, 0.3333, 0.3719], ["H", 0.1667, 0.6667, 0.3481], ["H", 0.3333, 0.0, 0.3481], ["H", 0.1667, 0.1667, 0.3481], ["H", 0.3333, 0.5, 0.3481], ["H", 0.5, 0.8333, 0.3481], ["H", 0.5, 0.3333, 0.3481], ["H", 0.6667, 0.6667, 0.3481], ["H", 0.8333, 0.0, 0.3481], ["H", 0.6667, 0.1667, 0.3481], ["H", 0.8333, 0.5, 0.3481], ["H", 0.0, 0.8333, 0.3481], ["H", 0.0, 0.3333, 0.3481], ["Si", 0.003, 0.496, 0.9998], ["Si", 0.1649, 0.8349, 0.9998], ["Si", 0.9964, 0.0048, 0.9994], ["Si", 0.1735, 0.3368, 0.0005], ["Si", 0.3341, 0.6685, 0.0009], ["Si", 0.3346, 0.1671, 0.9996], ["Si", 0.5007, 0.498, 0.0018], ["Si", 0.6618, 0.8316, 0.9995], ["Si", 0.4984, 0.9995, 0.9993], ["Si", 0.6701, 0.3336, 0.9963], ["Si", 0.8333, 0.6698, 0.9986], ["Si", 0.828, 0.163, 0.0005], ["C", 0.1654, 0.667, 0.0135], ["C", 0.3323, 0.9993, 0.0137], ["C", 0.1673, 0.1672, 0.0137], ["C", 0.3352, 0.5029, 0.015], ["C", 0.4986, 0.8346, 0.0143], ["C", 0.5028, 0.3314, 0.0137], ["C", 0.6675, 0.6673, 0.0139], ["C", 0.8296, 0.9983, 0.0141], ["C", 0.6643, 0.167, 0.0134], ["C", 0.8359, 0.5016, 0.0121], ["C", 0.999, 0.8367, 0.013], ["C", 0.0005, 0.3298, 0.0138], ["Si", 0.1662, 0.6668, 0.0559], ["Si", 0.3333, 0.0, 0.0558], ["Si", 0.1668, 0.1666, 0.0559], ["Si", 0.3336, 0.5005, 0.0565], ["Si", 0.5, 0.8338, 0.0561], ["Si", 0.501, 0.3325, 0.0557], ["Si", 0.6673, 0.667, 0.0559], ["Si", 0.8326, 0.9995, 0.056], ["Si", 0.6659, 0.167, 0.0556], ["Si", 0.8333, 0.5001, 0.0551], ["Si", 0.9996, 0.8339, 0.0556], ["Si", 0.9999, 0.3326, 0.056], ["C", 0.1667, 0.5, 0.07], ["C", 0.3333, 0.8333, 0.07], ["C", 0.1667, 1.0, 0.07], ["C", 0.3333, 0.3333, 0.07], ["C", 0.5, 0.6667, 0.07], ["C", 0.5, 0.1667, 0.07], ["C", 0.6667, 0.5, 0.07], ["C", 0.8333, 0.8333, 0.07], ["C", 0.6667, 1.0, 0.07], ["C", 0.8333, 0.3333, 0.07], ["C", 0.0, 0.6667, 0.07], ["C", 0.0, 0.1667, 0.07], ["Si", 0.1667, 0.5, 0.1121], ["Si", 0.3333, 0.8333, 0.1121], ["Si", 0.1667, 1.0, 0.1121], ["Si", 0.3333, 0.3333, 0.1121], ["Si", 0.5, 0.6667, 0.1121], ["Si", 0.5, 0.1667, 0.1121], ["Si", 0.6667, 0.5, 0.1121], ["Si", 0.8333, 0.8333, 0.1121], ["Si", 0.6667, 1.0, 0.1121], ["Si", 0.8333, 0.3333, 0.1121], ["Si", 0.0, 0.6667, 0.1121], ["Si", 0.0, 0.1667, 0.1121], ["C", 0.1667, 0.6667, 0.1262], ["C", 0.3333, 0.0, 0.1262], ["C", 0.1667, 0.1667, 0.1262], ["C", 0.3333, 0.5, 0.1262], ["C", 0.5, 0.8333, 0.1262], ["C", 0.5, 0.3333, 0.1262], ["C", 0.6667, 0.6667, 0.1262], ["C", 0.8333, 0.0, 0.1262], ["C", 0.6667, 0.1667, 0.1262], ["C", 0.8333, 0.5, 0.1262], ["C", 0.0, 0.8333, 0.1262], ["C", 0.0, 0.3333, 0.1262], ["Si", 0.1667, 0.6667, 0.1682], ["Si", 0.3333, 0.0, 0.1682], ["Si", 0.1667, 0.1667, 0.1682], ["Si", 0.3333, 0.5, 0.1682], ["Si", 0.5, 0.8333, 0.1682], ["Si", 0.5, 0.3333, 0.1682], ["Si", 0.6667, 0.6667, 0.1682], ["Si", 0.8333, 0.0, 0.1682], ["Si", 0.6667, 0.1667, 0.1682], ["Si", 0.8333, 0.5, 0.1682], ["Si", 0.0, 0.8333, 0.1682], ["Si", 0.0, 0.3333, 0.1682], ["C", 1.0, 0.5, 0.1821], ["C", 0.1667, 0.8333, 0.1821], ["C", 0.0, 0.0, 0.1821], ["C", 0.1667, 0.3333, 0.1821], ["C", 0.3333, 0.6667, 0.1821], ["C", 0.3333, 0.1667, 0.1821], ["C", 0.5, 0.5, 0.1821], ["C", 0.6667, 0.8333, 0.1821], ["C", 0.5, 1.0, 0.1821], ["C", 0.6667, 0.3333, 0.1821], ["C", 0.8333, 0.6667, 0.1821], ["C", 0.8333, 0.1667, 0.1821], ["Si", 1.0, 0.5, 0.2243], ["Si", 0.1667, 0.8333, 0.2243], ["Si", 0.0, 0.0, 0.2243], ["Si", 0.1667, 0.3333, 0.2243], ["Si", 0.3333, 0.6667, 0.2243], ["Si", 0.3333, 0.1667, 0.2243], ["Si", 0.5, 0.5, 0.2243], ["Si", 0.6667, 0.8333, 0.2243], ["Si", 0.5, 1.0, 0.2243], ["Si", 0.6667, 0.3333, 0.2243], ["Si", 0.8333, 0.6667, 0.2243], ["Si", 0.8333, 0.1667, 0.2243], ["C", 0.1667, 0.6667, 0.2383], ["C", 0.3333, 0.0, 0.2383], ["C", 0.1667, 0.1667, 0.2383], ["C", 0.3333, 0.5, 0.2383], ["C", 0.5, 0.8333, 0.2383], ["C", 0.5, 0.3333, 0.2383], ["C", 0.6667, 0.6667, 0.2383], ["C", 0.8333, 0.0, 0.2383], ["C", 0.6667, 0.1667, 0.2383], ["C", 0.8333, 0.5, 0.2383], ["C", 0.0, 0.8333, 0.2383], ["C", 0.0, 0.3333, 0.2383], ["H", 0.1667, 0.6667, 0.2622], ["H", 0.3333, 0.0, 0.2622], ["H", 0.1667, 0.1667, 0.2622], ["H", 0.3333, 0.5, 0.2622], ["H", 0.5, 0.8333, 0.2622], ["H", 0.5, 0.3333, 0.2622], ["H", 0.6667, 0.6667, 0.2622], ["H", 0.8333, 0.0, 0.2622], ["H", 0.6667, 0.1667, 0.2622], ["H", 0.8333, 0.5, 0.2622], ["H", 0.0, 0.8333, 0.2622], ["H", 0.0, 0.3333, 0.2622], ["Sm", 0.844, 0.2997, 0.7454], ["O", 0.8299, 0.6816, 0.6486], ["O", 0.3935, 0.3292, 0.8492], ["Sm", 0.0159, 0.0, 0.8029], ["O", 0.0944, 0.6835, 0.9046], ["Sm", 0.318, 0.2856, 0.676], ["O", 0.9959, 0.541, 0.8446], ["O", 0.1653, 0.8409, 0.9627], ["O", 0.0324, 0.6952, 0.7053], ["O", 0.3797, 0.4947, 0.7001], ["O", 0.4654, 0.9903, 0.9008], ["O", 0.0248, 0.8011, 0.8163], ["Sm", 0.1756, 0.2369, 0.8679], ["O", 0.1903, 0.3501, 0.9641], ["Sm", 0.7923, 0.9186, 0.7414], ["O", 0.7954, 0.0325, 0.9042], ["O", 0.6188, 0.1637, 0.7649], ["Ti", 0.7891, 0.0025, 0.8637], ["O", 0.7795, 0.578, 0.8507], ["O", 0.3394, 0.1533, 0.6455], ["O", 0.508, 0.9451, 0.8028], ["Sm", 0.3527, 0.5676, 0.7436], ["O", 0.6762, 0.3432, 0.6475], ["O", 0.3334, 0.672, 0.9641], ["O", 0.2317, 0.6356, 0.7725], ["O", 0.8185, 0.1568, 0.964], ["Sm", 0.8643, 0.0421, 0.6732], ["Sm", 0.5776, 0.5641, 0.862], ["Sm", 0.4141, 0.3101, 0.801], ["N", 0.348, 0.6683, 0.6507], ["Sm", 0.0868, 0.4847, 0.8076], ["O", 0.4967, 0.479, 0.6463], ["Sm", 0.8894, 0.5348, 0.9344], ["O", 0.767, 0.0917, 0.7147], ["O", 0.9101, 0.3717, 0.9025], ["Sm", 0.4653, 0.9456, 0.7471], ["N", 0.8059, 0.8216, 0.7844], ["Sm", 0.855, 0.5241, 0.6748], ["O", 0.4517, 0.0228, 0.7049], ["Sm", 0.1425, 0.0016, 0.9349], ["O", 0.9668, 0.8654, 0.9026], ["O", 0.5011, 0.0087, 0.6451], ["Sm", 0.8199, 0.6296, 0.7994], ["O", 0.9898, 0.0167, 0.9625], ["Sm", 0.3334, 0.8462, 0.6733], ["N", 0.584, 0.5722, 0.9101], ["Sm", 0.5907, 0.7666, 0.8019], ["Sm", 0.0044, 0.2802, 0.9366], ["O", 0.9521, 0.5575, 0.7651], ["N", 0.6806, 0.3349, 0.9577], ["O", 0.2737, 0.6904, 0.7148], ["O", 0.492, 0.9931, 0.9625], ["Sm", 0.7607, 0.7941, 0.9283], ["Sm", 0.0187, 0.7632, 0.8665], ["Ti", 0.1219, 0.6845, 0.7424], ["Sm", 0.6566, 0.1346, 0.9291], ["O", 0.01, 0.0029, 0.6457], ["O", 0.0124, 0.4809, 0.963], ["Sm", 0.2532, 0.8647, 0.8077], ["Sm", 0.5046, 0.3401, 0.9332], ["O", 0.5508, 0.7898, 0.7507], ["O", 0.6505, 0.8261, 0.9637], ["O", 0.3314, 0.1641, 0.963], ["O", 0.1394, 0.3767, 0.8403], ["O", 0.2532, 0.0832, 0.803], ["O", 0.8281, 0.1876, 0.6468], ["O", 0.1573, 0.8379, 0.6472], ["Sm", 0.7874, 0.3633, 0.8603], ["O", 0.9711, 0.0514, 0.8477], ["N", 0.6478, 0.8162, 0.8523], ["O", 0.1729, 0.33, 0.6479], ["N", 0.1161, 0.1209, 0.7059], ["O", 0.2703, 0.9188, 0.8549], ["O", 0.2231, 0.867, 0.7559], ["Ti", 0.124, 0.2308, 0.7385], ["O", 0.0121, 0.5032, 0.6482], ["Sm", 0.376, 0.5402, 0.9331], ["O", 0.7626, 0.3607, 0.7082], ["Sm", 0.5862, 0.6736, 0.6729], ["O", 0.704, 0.1106, 0.8487], ["O", 0.8498, 0.2874, 0.7994], ["Sm", 0.0349, 0.8857, 0.6832], ["O", 0.5681, 0.5506, 0.8044], ["O", 0.4926, 0.4878, 0.966], ["O", 0.6177, 0.2919, 0.8946], ["Sm", 0.6441, 0.1659, 0.6792], ["Sm", 0.1494, 0.5346, 0.8773], ["O", 0.8385, 0.6801, 0.9616], ["Ti", 0.6551, 0.1519, 0.8054], ["O", 0.9768, 0.1185, 0.7641], ["Sm", 0.1796, 0.4979, 0.6786], ["O", 0.1868, 0.3778, 0.9038], ["O", 0.8114, 0.8241, 0.7006], ["O", 0.2881, 0.6831, 0.8338], ["N", 0.6798, 0.869, 0.6489], ["O", 0.2953, 0.344, 0.7614], ["Sm", 0.3176, 0.8178, 0.9324], ["O", 0.3617, 0.6875, 0.8989], ["Sm", 0.4247, 0.1405, 0.8691], ["Sm", 0.4502, 0.8455, 0.8627], ["O", 0.5825, 0.2549, 0.8239], ["O", 0.0861, 0.3816, 0.728], ["O", 0.2875, 0.1615, 0.9015]]}, "structure_after_r2scan": {"lattice_angstrom": [[9.228, 5.328, 0.0], [-9.228, 5.328, 0.0], [0.0, 0.0, 44.905]], "sites_fractional": [["Si", 0.0022, 0.5018, 0.6103], ["Si", 0.1631, 0.833, 0.609], ["Si", 0.0045, 0.0033, 0.6099], ["Si", 0.1655, 0.3315, 0.6096], ["Si", 0.3377, 0.664, 0.6125], ["Si", 0.3427, 0.1634, 0.6093], ["Si", 0.4967, 0.4923, 0.6097], ["Si", 0.6683, 0.8379, 0.6119], ["Si", 0.4977, 0.9941, 0.6083], ["Si", 0.6684, 0.3375, 0.609], ["Si", 0.8328, 0.6713, 0.61], ["Si", 0.8298, 0.172, 0.6101], ["C", 0.1695, 0.6674, 0.5973], ["C", 0.3319, 0.9954, 0.595], ["C", 0.1726, 0.1677, 0.5968], ["C", 0.3321, 0.4971, 0.5964], ["C", 0.5008, 0.8304, 0.5959], ["C", 0.502, 0.3321, 0.5949], ["C", 0.6639, 0.6659, 0.5971], ["C", 0.8367, 0.0053, 0.5973], ["C", 0.6636, 0.1669, 0.5959], ["C", 0.8366, 0.5041, 0.5964], ["C", 0.9986, 0.8352, 0.5956], ["C", 0.9998, 0.3342, 0.5964], ["Si", 0.1677, 0.6668, 0.5547], ["Si", 0.3329, 0.9989, 0.5536], ["Si", 0.168, 0.1669, 0.5543], ["Si", 0.3332, 0.4999, 0.5544], ["Si", 0.4998, 0.832, 0.5544], ["Si", 0.5002, 0.3331, 0.5536], ["Si", 0.6657, 0.6665, 0.5547], ["Si", 0.8337, 0.0009, 0.5547], ["Si", 0.666, 0.1665, 0.5539], ["Si", 0.8341, 0.5011, 0.5542], ["Si", 0.9994, 0.8336, 0.5539], ["Si", 1.0, 0.3335, 0.5542], ["C", 0.1667, 0.5, 0.5403], ["C", 0.3333, 0.8333, 0.5403], ["C", 0.1667, 1.0, 0.5403], ["C", 0.3333, 0.3333, 0.5403], ["C", 0.5, 0.6667, 0.5403], ["C", 0.5, 0.1667, 0.5403], ["C", 0.6667, 0.5, 0.5403], ["C", 0.8333, 0.8333, 0.5403], ["C", 0.6667, 1.0, 0.5403], ["C", 0.8333, 0.3333, 0.5403], ["C", 0.0, 0.6667, 0.5403], ["C", 0.0, 0.1667, 0.5403], ["Si", 0.1667, 0.5, 0.4981], ["Si", 0.3333, 0.8333, 0.4981], ["Si", 0.1667, 1.0, 0.4981], ["Si", 0.3333, 0.3333, 0.4981], ["Si", 0.5, 0.6667, 0.4981], ["Si", 0.5, 0.1667, 0.4981], ["Si", 0.6667, 0.5, 0.4981], ["Si", 0.8333, 0.8333, 0.4981], ["Si", 0.6667, 1.0, 0.4981], ["Si", 0.8333, 0.3333, 0.4981], ["Si", 0.0, 0.6667, 0.4981], ["Si", 0.0, 0.1667, 0.4981], ["C", 0.1667, 0.6667, 0.4841], ["C", 0.3333, 0.0, 0.4841], ["C", 0.1667, 0.1667, 0.4841], ["C", 0.3333, 0.5, 0.4841], ["C", 0.5, 0.8333, 0.4841], ["C", 0.5, 0.3333, 0.4841], ["C", 0.6667, 0.6667, 0.4841], ["C", 0.8333, 0.0, 0.4841], ["C", 0.6667, 0.1667, 0.4841], ["C", 0.8333, 0.5, 0.4841], ["C", 0.0, 0.8333, 0.4841], ["C", 0.0, 0.3333, 0.4841], ["Si", 0.1667, 0.6667, 0.442], ["Si", 0.3333, 0.0, 0.442], ["Si", 0.1667, 0.1667, 0.442], ["Si", 0.3333, 0.5, 0.442], ["Si", 0.5, 0.8333, 0.442], ["Si", 0.5, 0.3333, 0.442], ["Si", 0.6667, 0.6667, 0.442], ["Si", 0.8333, 0.0, 0.442], ["Si", 0.6667, 0.1667, 0.442], ["Si", 0.8333, 0.5, 0.442], ["Si", 0.0, 0.8333, 0.442], ["Si", 0.0, 0.3333, 0.442], ["C", 1.0, 0.5, 0.4282], ["C", 0.1667, 0.8333, 0.4282], ["C", 0.0, 0.0, 0.4282], ["C", 0.1667, 0.3333, 0.4282], ["C", 0.3333, 0.6667, 0.4282], ["C", 0.3333, 0.1667, 0.4282], ["C", 0.5, 0.5, 0.4282], ["C", 0.6667, 0.8333, 0.4282], ["C", 0.5, 1.0, 0.4282], ["C", 0.6667, 0.3333, 0.4282], ["C", 0.8333, 0.6667, 0.4282], ["C", 0.8333, 0.1667, 0.4282], ["Si", 1.0, 0.5, 0.386], ["Si", 0.1667, 0.8333, 0.386], ["Si", 0.0, 0.0, 0.386], ["Si", 0.1667, 0.3333, 0.386], ["Si", 0.3333, 0.6667, 0.386], ["Si", 0.3333, 0.1667, 0.386], ["Si", 0.5, 0.5, 0.386], ["Si", 0.6667, 0.8333, 0.386], ["Si", 0.5, 1.0, 0.386], ["Si", 0.6667, 0.3333, 0.386], ["Si", 0.8333, 0.6667, 0.386], ["Si", 0.8333, 0.1667, 0.386], ["C", 0.1667, 0.6667, 0.3719], ["C", 0.3333, 0.0, 0.3719], ["C", 0.1667, 0.1667, 0.3719], ["C", 0.3333, 0.5, 0.3719], ["C", 0.5, 0.8333, 0.3719], ["C", 0.5, 0.3333, 0.3719], ["C", 0.6667, 0.6667, 0.3719], ["C", 0.8333, 0.0, 0.3719], ["C", 0.6667, 0.1667, 0.3719], ["C", 0.8333, 0.5, 0.3719], ["C", 0.0, 0.8333, 0.3719], ["C", 0.0, 0.3333, 0.3719], ["H", 0.1667, 0.6667, 0.3481], ["H", 0.3333, 0.0, 0.3481], ["H", 0.1667, 0.1667, 0.3481], ["H", 0.3333, 0.5, 0.3481], ["H", 0.5, 0.8333, 0.3481], ["H", 0.5, 0.3333, 0.3481], ["H", 0.6667, 0.6667, 0.3481], ["H", 0.8333, 0.0, 0.3481], ["H", 0.6667, 0.1667, 0.3481], ["H", 0.8333, 0.5, 0.3481], ["H", 0.0, 0.8333, 0.3481], ["H", 0.0, 0.3333, 0.3481], ["Si", 0.0029, 0.4957, 0.9998], ["Si", 0.1629, 0.8313, 0.0007], ["Si", 0.9949, 0.0048, 0.0003], ["Si", 0.1726, 0.3361, 0.0011], ["Si", 0.333, 0.6691, 0.0019], ["Si", 0.3327, 0.1656, 0.0003], ["Si", 0.5015, 0.4973, 0.0024], ["Si", 0.6595, 0.8305, 0.0002], ["Si", 0.4981, 0.9997, 0.9997], ["Si", 0.6693, 0.3337, 0.9967], ["Si", 0.832, 0.6707, 0.9994], ["Si", 0.8282, 0.1627, 0.0012], ["C", 0.1641, 0.6654, 0.0143], ["C", 0.3309, 0.9979, 0.0138], ["C", 0.1663, 0.1668, 0.0141], ["C", 0.3355, 0.5029, 0.015], ["C", 0.4979, 0.8349, 0.0148], ["C", 0.5014, 0.3299, 0.0141], ["C", 0.6664, 0.6671, 0.0145], ["C", 0.8279, 0.9972, 0.0145], ["C", 0.6644, 0.1672, 0.0136], ["C", 0.8355, 0.5019, 0.012], ["C", 0.9987, 0.8371, 0.0134], ["C", 0.0002, 0.3298, 0.014], ["Si", 0.1659, 0.6664, 0.0562], ["Si", 0.3331, 0.9996, 0.0559], ["Si", 0.1665, 0.1665, 0.0561], ["Si", 0.3337, 0.5006, 0.0566], ["Si", 0.4999, 0.834, 0.0563], ["Si", 0.5008, 0.3321, 0.0559], ["Si", 0.667, 0.667, 0.0562], ["Si", 0.8321, 0.9991, 0.0562], ["Si", 0.6658, 0.167, 0.0557], ["Si", 0.8333, 0.5, 0.0551], ["Si", 0.9996, 0.8342, 0.0558], ["Si", 0.9999, 0.3326, 0.0561], ["C", 0.1667, 0.5, 0.07], ["C", 0.3333, 0.8333, 0.07], ["C", 0.1667, 1.0, 0.07], ["C", 0.3333, 0.3333, 0.07], ["C", 0.5, 0.6667, 0.07], ["C", 0.5, 0.1667, 0.07], ["C", 0.6667, 0.5, 0.07], ["C", 0.8333, 0.8333, 0.07], ["C", 0.6667, 1.0, 0.07], ["C", 0.8333, 0.3333, 0.07], ["C", 0.0, 0.6667, 0.07], ["C", 0.0, 0.1667, 0.07], ["Si", 0.1667, 0.5, 0.1121], ["Si", 0.3333, 0.8333, 0.1121], ["Si", 0.1667, 1.0, 0.1121], ["Si", 0.3333, 0.3333, 0.1121], ["Si", 0.5, 0.6667, 0.1121], ["Si", 0.5, 0.1667, 0.1121], ["Si", 0.6667, 0.5, 0.1121], ["Si", 0.8333, 0.8333, 0.1121], ["Si", 0.6667, 1.0, 0.1121], ["Si", 0.8333, 0.3333, 0.1121], ["Si", 0.0, 0.6667, 0.1121], ["Si", 0.0, 0.1667, 0.1121], ["C", 0.1667, 0.6667, 0.1262], ["C", 0.3333, 0.0, 0.1262], ["C", 0.1667, 0.1667, 0.1262], ["C", 0.3333, 0.5, 0.1262], ["C", 0.5, 0.8333, 0.1262], ["C", 0.5, 0.3333, 0.1262], ["C", 0.6667, 0.6667, 0.1262], ["C", 0.8333, 0.0, 0.1262], ["C", 0.6667, 0.1667, 0.1262], ["C", 0.8333, 0.5, 0.1262], ["C", 0.0, 0.8333, 0.1262], ["C", 0.0, 0.3333, 0.1262], ["Si", 0.1667, 0.6667, 0.1682], ["Si", 0.3333, 0.0, 0.1682], ["Si", 0.1667, 0.1667, 0.1682], ["Si", 0.3333, 0.5, 0.1682], ["Si", 0.5, 0.8333, 0.1682], ["Si", 0.5, 0.3333, 0.1682], ["Si", 0.6667, 0.6667, 0.1682], ["Si", 0.8333, 0.0, 0.1682], ["Si", 0.6667, 0.1667, 0.1682], ["Si", 0.8333, 0.5, 0.1682], ["Si", 0.0, 0.8333, 0.1682], ["Si", 0.0, 0.3333, 0.1682], ["C", 1.0, 0.5, 0.1821], ["C", 0.1667, 0.8333, 0.1821], ["C", 0.0, 0.0, 0.1821], ["C", 0.1667, 0.3333, 0.1821], ["C", 0.3333, 0.6667, 0.1821], ["C", 0.3333, 0.1667, 0.1821], ["C", 0.5, 0.5, 0.1821], ["C", 0.6667, 0.8333, 0.1821], ["C", 0.5, 1.0, 0.1821], ["C", 0.6667, 0.3333, 0.1821], ["C", 0.8333, 0.6667, 0.1821], ["C", 0.8333, 0.1667, 0.1821], ["Si", 1.0, 0.5, 0.2243], ["Si", 0.1667, 0.8333, 0.2243], ["Si", 0.0, 0.0, 0.2243], ["Si", 0.1667, 0.3333, 0.2243], ["Si", 0.3333, 0.6667, 0.2243], ["Si", 0.3333, 0.1667, 0.2243], ["Si", 0.5, 0.5, 0.2243], ["Si", 0.6667, 0.8333, 0.2243], ["Si", 0.5, 1.0, 0.2243], ["Si", 0.6667, 0.3333, 0.2243], ["Si", 0.8333, 0.6667, 0.2243], ["Si", 0.8333, 0.1667, 0.2243], ["C", 0.1667, 0.6667, 0.2383], ["C", 0.3333, 0.0, 0.2383], ["C", 0.1667, 0.1667, 0.2383], ["C", 0.3333, 0.5, 0.2383], ["C", 0.5, 0.8333, 0.2383], ["C", 0.5, 0.3333, 0.2383], ["C", 0.6667, 0.6667, 0.2383], ["C", 0.8333, 0.0, 0.2383], ["C", 0.6667, 0.1667, 0.2383], ["C", 0.8333, 0.5, 0.2383], ["C", 0.0, 0.8333, 0.2383], ["C", 0.0, 0.3333, 0.2383], ["H", 0.1667, 0.6667, 0.2622], ["H", 0.3333, 0.0, 0.2622], ["H", 0.1667, 0.1667, 0.2622], ["H", 0.3333, 0.5, 0.2622], ["H", 0.5, 0.8333, 0.2622], ["H", 0.5, 0.3333, 0.2622], ["H", 0.6667, 0.6667, 0.2622], ["H", 0.8333, 0.0, 0.2622], ["H", 0.6667, 0.1667, 0.2622], ["H", 0.8333, 0.5, 0.2622], ["H", 0.0, 0.8333, 0.2622], ["H", 0.0, 0.3333, 0.2622], ["Sm", 0.8135, 0.2834, 0.744], ["O", 0.837, 0.6852, 0.6467], ["O", 0.4027, 0.3445, 0.8432], ["Sm", 0.046, 0.9991, 0.7995], ["O", 0.0923, 0.6636, 0.9003], ["Sm", 0.2688, 0.2385, 0.6746], ["O", 0.0516, 0.5643, 0.8303], ["O", 0.1556, 0.8259, 0.9635], ["O", 0.0623, 0.6753, 0.7022], ["O", 0.3443, 0.4373, 0.7035], ["O", 0.4787, 0.9964, 0.8997], ["O", 0.0439, 0.7978, 0.8116], ["Sm", 0.189, 0.235, 0.8648], ["O", 0.1926, 0.3475, 0.9647], ["Sm", 0.7963, 0.896, 0.7405], ["O", 0.8324, 0.0381, 0.9022], ["O", 0.5783, 0.1647, 0.7689], ["Ti", 0.8237, 0.0, 0.862], ["O", 0.806, 0.5651, 0.8468], ["O", 0.3669, 0.1558, 0.6454], ["O", 0.5152, 0.9282, 0.8017], ["Sm", 0.3817, 0.5407, 0.7483], ["O", 0.6761, 0.351, 0.6454], ["O", 0.3302, 0.6744, 0.9653], ["O", 0.2336, 0.598, 0.7731], ["O", 0.8206, 0.1553, 0.9648], ["Sm", 0.8432, 0.0375, 0.6739], ["Sm", 0.5961, 0.5486, 0.863], ["Sm", 0.4363, 0.2831, 0.7952], ["N", 0.3433, 0.6538, 0.6509], ["Sm", 0.0705, 0.4065, 0.8013], ["O", 0.4843, 0.4671, 0.6461], ["Sm", 0.8958, 0.5466, 0.9338], ["O", 0.7086, 0.0626, 0.7156], ["O", 0.8934, 0.3517, 0.9049], ["Sm", 0.4725, 0.9407, 0.7445], ["N", 0.82, 0.8095, 0.7837], ["Sm", 0.8403, 0.521, 0.676], ["O", 0.408, 0.02, 0.705], ["Sm", 0.1346, 0.9913, 0.9363], ["O", 0.9613, 0.8345, 0.905], ["O", 0.4891, 0.9826, 0.6446], ["Sm", 0.8456, 0.6138, 0.7956], ["O", 0.9862, 0.0211, 0.9632], ["Sm", 0.3111, 0.8266, 0.6743], ["N", 0.5895, 0.5624, 0.9101], ["Sm", 0.5937, 0.7476, 0.8028], ["Sm", 0.0068, 0.2626, 0.9347], ["O", 0.9587, 0.5342, 0.7612], ["N", 0.6803, 0.3356, 0.9579], ["O", 0.3029, 0.6809, 0.7168], ["O", 0.4927, 0.9968, 0.9629], ["Sm", 0.755, 0.7937, 0.9275], ["Sm", 0.0255, 0.771, 0.8637], ["Ti", 0.138, 0.6574, 0.7412], ["Sm", 0.6687, 0.1473, 0.9289], ["O", 0.0189, 0.0147, 0.6471], ["O", 0.0151, 0.4828, 0.9632], ["Sm", 0.2495, 0.7823, 0.8086], ["Sm", 0.4997, 0.329, 0.9317], ["O", 0.5587, 0.7804, 0.7516], ["O", 0.6417, 0.8222, 0.9642], ["O", 0.3271, 0.1595, 0.9637], ["O", 0.0463, 0.3182, 0.8466], ["O", 0.2759, 0.0773, 0.8155], ["O", 0.8177, 0.1876, 0.6468], ["O", 0.1503, 0.8362, 0.6456], ["Sm", 0.8131, 0.3487, 0.8588], ["O", 0.9982, 0.0185, 0.8471], ["N", 0.6909, 0.8112, 0.8548], ["O", 0.1546, 0.3209, 0.6468], ["N", 0.0613, 0.0794, 0.7098], ["O", 0.2797, 0.8648, 0.8554], ["O", 0.2218, 0.8335, 0.7572], ["Ti", 0.0928, 0.2174, 0.7388], ["O", 0.0029, 0.5002, 0.6474], ["Sm", 0.3765, 0.5375, 0.9355], ["O", 0.72, 0.3527, 0.7094], ["Sm", 0.5558, 0.652, 0.6749], ["O", 0.715, 0.0886, 0.8466], ["O", 0.8301, 0.2699, 0.797], ["Sm", 0.0133, 0.8603, 0.6829], ["O", 0.5392, 0.5259, 0.7855], ["O", 0.5023, 0.4862, 0.9667], ["O", 0.6168, 0.2944, 0.8894], ["Sm", 0.5999, 0.1633, 0.6767], ["Sm", 0.1792, 0.5482, 0.8723], ["O", 0.8364, 0.6856, 0.9628], ["Ti", 0.6439, 0.1324, 0.8062], ["O", 0.9462, 0.1212, 0.7648], ["Sm", 0.1603, 0.4838, 0.6796], ["O", 0.2039, 0.382, 0.9016], ["O", 0.7888, 0.7542, 0.7027], ["O", 0.3608, 0.6532, 0.8345], ["N", 0.6771, 0.8519, 0.6495], ["O", 0.2434, 0.2905, 0.7677], ["Sm", 0.322, 0.8222, 0.9321], ["O", 0.3837, 0.6954, 0.9006], ["Sm", 0.4162, 0.117, 0.8642], ["Sm", 0.4939, 0.852, 0.8643], ["O", 0.5933, 0.2446, 0.8268], ["O", 0.0512, 0.3602, 0.7261], ["O", 0.2769, 0.1376, 0.8985]]}, "definitions": "The barrier for holes is the channel's valence edge less the insulator's, and that for electrons is the insulator's conduction edge less the channel's. By our own rule, the glass's valence edge passes over one filled level for every 20 anions, which in oxides usually puts it 0.2 to 0.7 eV under the highest, and with nitrogen can put it further. Its conduction edge passes over up to as many empty levels that are spread over fewer than ten atoms.", "notes_on_the_results": {"caveats": ["Half or more of this design's stacks partly crystallised, so its mean barriers aren't those of a wholly amorphous insulator."]}, "run_times": ["r²SCAN and HSE06 on the channel's crystal in our DFT code (8 atoms): 8 s on 16 vCPUs (Intel Xeon).", "melt, quench and vibrations of the glass with PET-MAD, 6 runs (99 atoms): 1,243 to 2,421 s each on 4 vCPUs (AMD EPYC, Intel Xeon).", "r²SCAN relaxation of the glass in our DFT code, 6 runs (99 atoms): 247 to 1,039 s each on 16 vCPUs (AMD EPYC, Intel Xeon).", "levels of the glass in our DFT code, once with HSE06 and twice with dielectric-dependent PBE0, 6 runs (99 atoms): 395 to 1,073 s each on 16 vCPUs (Intel Xeon).", "melt and quench of the insulator on the channel with PET-MAD, 10 runs (271 atoms): 730 to 1,606 s each on 16 vCPUs (AMD EPYC, Intel Xeon).", "r²SCAN relaxation of the stack in our DFT code, 10 runs (367 atoms): 254 to 468 s each on 16 vCPUs (AMD EPYC, Intel Xeon)."]}